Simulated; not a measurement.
{"material": "amorphous Zr₆₂Ti₃₈ oxide", "nominal_atomic_percent": {"O": 66.67, "Ti": 12.67, "Zr": 20.67}, "how_its_cells_were_made": "The learned potential PET-MAD-S 1.6 cooled 6 melts of about 102 atoms (starting temperature 3600 to 4300 K) at 78 to 94 K/ps, with its pressure corrected to DFT's, to 45% of their starting temperature, and then to 300 K in a few ps. VASP, in r²SCAN+rVV10 without spin, then relaxed each glass's atoms and volume at 0 K. Springs kept the hot anions from pairing. So fast a quench leaves more disorder than a real glass has, and the composition may really crystallise or unmix.", "cell": "Number 3 of 6. One cell's values scatter about the glass's.", "atoms_in_the_cell": {"O": 68, "Ti": 13, "Zr": 21}, "structure": {"method": "A learned potential's quench, last relaxed in r²SCAN+rVV10 by our DFT code.", "cubic_cell_side_angstrom": 10.623, "positions_angstrom": {"O": [[7.06, 6.1, 8.6], [5.81, 6.2, 1.19], [1.24, 0.24, 2.04], [1.16, 7.15, 0.43], [5.84, 3.83, 2.42], [4.55, 9.41, 6.74], [5.13, 0.36, 9.04], [4.49, 9.5, 2.28], [7.67, 6.72, 4.55], [6.09, 0.64, 6.13], [8.57, 4.32, 3.63], [3.13, 10.59, 0.51], [8.74, 6.94, 2.23], [5.83, 9.22, 4.5], [5.12, 1.09, 3.67], [10.36, 8.76, 1.7], [2.46, 8.94, 8.96], [8.38, 7.18, 10.39], [10.57, 4.99, 0.98], [10.61, 7.24, 4.24], [1.76, 9.66, 6.57], [1.54, 2.56, 4.29], [4.55, 5.71, 9.71], [10.1, 3.87, 5.65], [0.18, 9.85, 9.75], [2.92, 4.84, 5.16], [2.27, 1.52, 8.8], [7.19, 8.28, 6.64], [5.79, 0.82, 0.87], [4.31, 6.52, 7.16], [0.23, 1.46, 7.0], [1.32, 4.29, 7.94], [6.88, 3.0, 5.14], [8.17, 3.58, 7.31], [10.51, 7.2, 8.79], [9.11, 6.38, 6.59], [7.97, 4.76, 1.0], [8.78, 10.45, 0.9], [0.18, 9.81, 4.44], [3.68, 7.78, 4.6], [10.23, 2.11, 9.57], [3.71, 4.04, 7.66], [9.68, 4.57, 9.27], [5.32, 8.48, 9.08], [9.93, 8.75, 6.92], [3.31, 1.06, 6.22], [2.35, 4.32, 10.45], [3.31, 5.36, 2.29], [7.98, 0.82, 7.79], [9.93, 1.49, 4.41], [1.59, 7.07, 6.3], [6.7, 8.84, 1.26], [7.93, 9.33, 9.05], [3.22, 2.59, 2.28], [2.26, 6.54, 8.57], [2.82, 10.44, 4.09], [7.8, 2.04, 10.29], [2.01, 7.86, 2.68], [6.2, 4.03, 10.07], [0.84, 4.76, 3.3], [7.65, 1.28, 2.95], [5.83, 2.65, 8.0], [6.26, 5.34, 6.17], [5.46, 6.42, 3.64], [10.0, 2.4, 2.07], [8.38, 9.42, 3.46], [3.68, 7.92, 0.4], [4.21, 2.7, 10.24]], "Ti": [[10.26, 3.24, 3.86], [4.49, 10.58, 5.21], [1.05, 8.18, 7.72], [2.79, 3.19, 9.05], [6.4, 2.44, 3.49], [2.47, 4.02, 3.55], [3.86, 7.32, 9.22], [3.03, 0.69, 2.29], [7.05, 2.1, 6.83], [2.68, 5.5, 6.85], [6.99, 5.75, 10.46], [8.55, 8.43, 1.1], [5.99, 1.97, 10.0]], "Zr": [[4.02, 7.38, 2.54], [1.47, 9.2, 0.49], [4.99, 9.66, 0.19], [3.17, 10.61, 7.94], [9.09, 8.17, 5.11], [9.81, 0.24, 2.73], [10.2, 3.22, 7.69], [7.18, 5.65, 2.79], [6.44, 9.87, 7.69], [5.57, 7.29, 5.5], [4.35, 4.34, 0.85], [0.24, 6.61, 2.22], [0.77, 5.58, 9.79], [1.11, 0.83, 5.4], [8.58, 7.49, 8.25], [9.16, 0.37, 9.57], [1.74, 8.4, 4.66], [6.5, 10.16, 2.86], [8.25, 4.89, 5.65], [5.6, 4.77, 7.99], [9.37, 3.37, 0.39]]}}, "density": {"method": "The volume that VASP's r²SCAN+rVV10 gave after the learned potential's quench.", "known_error": "It was 4% from the measured density (root mean square) in 45 oxide glasses and dense films.", "g_per_cm3": 5.02}, "thermal_conductivity": {"method": "Calculated by the harmonic theory of Allen and Feldman, in r²SCAN+rVV10 without spin, by our plane-wave PAW DFT code. That relaxed the cell's atoms again at its volume, to 0.003 eV/Å, and found its force constants by perturbation theory, at 500 eV and Γ. They were interpolated to 4×4×4 wavevectors, with the long-ranged forces of the Born charges. A mode's diffusivity sums its couplings to the others by the heat flux, and we gave that sum's delta function a Gaussian's standard deviation of 1.2 meV, which is four spacings of the lower half of the modes. The modes have Bose–Einstein statistics, and the structure is frozen at every temperature. Anharmonicity, the long free paths of sound waves, any electrons' heat and a film's interfaces are left out.", "known_error": "It usually reads low, and it failed its check on films. For about 55 bulk oxide glasses at room temperature, it gave a median 0.8 of the measured value, and 0.65 to 1.1 for eight in ten. About a quarter of those were measured as diffusivities, which we multiplied by our own heat capacities. For 19 oxide and nitride films the median was 0.8 too, but that range was 0.5 to 1.6, and it predicted the changes between one laboratory's films no better than assuming none. In–Zn and In–Ga–Zn oxides read 0.45 to 0.75, and no oxide of Hf or Zr could be checked. Other temperatures are nearly unchecked, and the cold values can be much lower still, as Si₃N₄'s was at 100 K.", "at_300_k_w_per_m_k": 1.07, "along_x_y_and_z_at_300_k_w_per_m_k": [1.04, 1.05, 1.12], "by_temperature_w_per_m_k": {"100 K": 0.474, "150 K": 0.703, "200 K": 0.87, "250 K": 0.99, "300 K": 1.07, "400 K": 1.18, "500 K": 1.24, "600 K": 1.27}}, "dielectric_response": {"method": "Perturbation theory in r²SCAN+rVV10 by our DFT code, on a shifted 2×2×2 mesh, with the ions' part from the harmonic modes at Γ. One soft mode can dominate that part in a cell.", "known_error": "These weren't themselves checked against measurements. In 356 oxide cells both constants were a median 2% above those of a method in VASP, whose static constant erred by about 25% against measured oxides. That one was 1.6 to 1.8 times too high for five of nine films with much La or Zr, and only 0.4 to 0.6 of the four highest measured constants, those of Nb₂O₅, SrTa₂O₆, LaLuO₃ and a bismuth borate.", "electronic_dielectric_constant": 5.15, "static_dielectric_constant": 26.1, "mean_born_charges_e": {"O": -2.61, "Ti": 5.04, "Zr": 5.34}}, "run_times": ["r²SCAN+rVV10 relaxation, perturbation theory with a field and Allen–Feldman sums in our DFT code (102 atoms): 609 s on 16 vCPUs (AMD EPYC)."]}